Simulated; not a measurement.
{"formula": "KV(HPO3)2", "space_group": "Cmc2_1", "property": "refractive index and optical absorption", "method": {"name": "r²SCAN+U by independent particles, moved to HSE06's gap, without excitons, local fields, phonons or spin–orbit coupling", "program": "dft", "known_error": "We have no test on magnets, and in our tests on 54 other crystals with direct gaps over 1.2 eV, it missed the refractive index measured below the gap by 3% on average."}, "notes": ["The onsets share the error of HSE06's gap. In our tests on seven magnetic oxides of Ti or V, HSE06's gap was 0.9 to 2.2 eV wider than the measured one.", "Coordinates of k are in the reciprocal axes of the conventional cell.", "The remaining notes are on the crystal's structure and ground state.", "In our tests on oxides, the gap in r²SCAN with a U missed measured ones by 0.5 eV on average, and was about as often too wide as too narrow.", "r²SCAN+U can choose the wrong magnetic order, or give one to a crystal that really has none.", "With a U, an order of the d orbitals can distort a crystal far more than it really does."], "caution": "Some of these results are doubtful; see the notes after them.", "values": {"refractive_index_at_long_wavelengths": 1.65, "electronic_permittivity": 2.73, "refractive_index_at_589_nm": 1.67, "refractive_index_at_589_nm_by_polarisation": {"along a": 1.71, "along b": 1.68, "along c": 1.63}, "birefringence_at_long_wavelengths": 0.075, "birefringence_at_589_nm": 0.087, "abbe_number": 36, "onset_of_direct_absorption_at_1_per_μm_eV": 3.27, "onset_above_band_gap_eV": 0.32, "onset_of_direct_absorption_at_10_per_μm_eV": 5.18, "direct_absorption_at_589_nm_per_μm": 0, "efficiency_of_an_ideal_solar_cell_0.5_μm_thick_by_direct_absorption_percent": 2.5}, "structure": {"cell": {"a": 5.318, "b": 9.311, "c": 12.186}, "sites": [["K", "4a", 0, 0.1646, 0], ["V", "4a", 0, 0.1683, 0.2954], ["H", "4a", 0, 0.1674, 0.5506], ["H", "4a", 0, 0.4984, 0.7386], ["P", "4a", 0, 0.1661, 0.6649], ["P", "4a", 0, 0.4978, 0.8527], ["O", "4a", 0, 0.0089, 0.6975], ["O", "4a", 0, 0.3472, 0.394], ["O", "8b", 0.2358, 0.4175, 0.8924], ["O", "8b", 0.2383, 0.2463, 0.6983]], "relaxed_in": "r²SCAN+U (U = 1 eV on V)", "starting_structure": "a calculated one from the Materials Cloud three-dimensional crystals database, as copied in the data set Massive Atomic Diversity"}, "ground_state": {"method": "r²SCAN+U", "program": "dft", "energy_above_hull_meV_per_atom": 0, "magnetic_order": "ferromagnetic", "kind_of_order_is_decided_in_this_method": false}, "notes_on_the_results": {"notes": ["Every transition is moved up by 1.67 eV, which makes the least direct gap 2.95 eV, as in HSE06. That is also its band gap.", "The transition across r²SCAN+U's least direct gap, at the zone-boundary point k = (0, 1, 0), is forbidden or nearly so: its Kane energy 2|p|²/m is under 0.01 eV. The first transition at that point whose mean Kane energy is 1 eV or more lies 2.26 eV higher.", "Direct absorption that is under 1 per μm, but can still matter in a thick piece, begins at the least direct gap of 2.95 eV.", "Some polarisation reaches 1 per μm at 3.09 eV, but from 3.82 to 4.65 eV none does, and only at 4.99 eV do they all. By axis, it is first reached at 3.09 eV along a, 3.27 eV along b and 4.99 eV along c. In between, the strongest absorption falls back to 0.00 per μm, at 3.98 eV.", "Up to 10 eV, the mean ε₂, smoothed, has 5 peaks, of which the lowest in energy and the most prominent are 0.26 at 3.6 eV, 0.66 at 5.3 eV, 0.70 at 6.5 eV and 2.1 at 9.0 eV.", "Sunlight (AM1.5G) offers 2.1 mA/cm² above the band gap of 2.95 eV, of which a film 500 nm thick on a mirror, with no reflection at its front, absorbs 1.0. With only the radiative loss of a perfect absorber with that gap, a film's efficiency would be 2.5%. That is as uncertain as the absorption near the edge.", "The shift exceeds the gap that it corrects, so the strength of the absorption near the edge is uncertain. Where that absorption is strong, the index is uncertain too, even at long wavelengths. In a magnet one shift for all transitions is crude, and those within an ion's own shell, which colour many such crystals, are missing.", "A weaker band lies below the main absorption, and the onset at 1 per μm may be either's.", "The remaining notes are on the crystal's structure and ground state.", "The crystal's relaxation began in space group P6_3mc with 24 atoms in the primitive cell, and didn't keep that symmetry.", "The magnetic order is undecided, since the lowest states are too close to rank with confidence.", "The gap depends on the order: in r²SCAN+U and on the same k-points, another state, with opposed spins and no net moment, has a gap that is 0.33 eV wider."]}, "run_times": {"this_property": ["HSE06 single point (24 atoms, 32 k-points, spin-polarised): 75 s on 16 vCPUs (AMD EPYC).", "r²SCAN+U single point with independent-particle optics, 2 runs (24 atoms, 144 k-points, spin-polarised): 61 s (1 k-point for the optics, 41 empty bands) and 8.2 min (78 empty bands) on 16 vCPUs (AMD EPYC).", "Together these used 2.8 vCPU-hours."]}}